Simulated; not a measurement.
{"title": "A matched pair for the selective deposition of Ru: Ru(tmm)(CO)₃, with SiMe₂(tBu)(NMe₂) as the inhibitor, on Cu(111) and on SiOCH", "precursor": "Ru(tmm)(CO)₃ [tricarbonyl(trimethylenemethane)ruthenium]", "inhibitor": "SiMe₂(tBu)(NMe₂) [(tert-butyl)(dimethylamino)dimethylsilane]", "series": ["Selective deposition: Ru(tmm)(CO)₃ [tricarbonyl(trimethylenemethane)ruthenium], after each inhibitor, on two surfaces. The first is bare Cu(111), and the second is methylated amorphous SiO₂ (a model of SiOCH), with 2.8 Si–CH₃ and 1.4 OH per nm²"], "method": "Plane-wave PAW DFT, on periodic slabs. Learned potentials quenched any glass and proposed the poses and paths, and r²SCAN+rVV10 refined the lowest, so it gives the structures, bond lengths and charges. The other functionals' energies are single points on those structures, with hybrids only where the slab has a gap. A lower pose or path may exist, and only a few sorts of first reaction were searched. On a layer those were up to three sorts at what is left of the surface, and one attack on the inhibitor.", "known_errors": "Such calculations failed our test of whether they predict a measured selectivity. A kinetic rule, which we fixed beforehand, turned their energies into a call of growth on one surface, on the other, or with no selectivity. It was right for 22 of 50 published cases (44%), where always saying “no selectivity” is right for 25. Of the 25 selective cases it got 6 and had 3 backwards, and it called 9 of the other 25 selective. Where all the functionals agreed it was right for 19 of 38. On 24 further cases it got 11, as does that same guess. This tests the slabs, the energies and that rule together, and says nothing of any one energy's accuracy. The simpler comparisons of rates that are given here weren't tested themselves, and neither they nor the methods' agreement should be read as a forecast of whether or where a film grows. Each surface is one small, ideal patch, which is taken to stay as it is. A rate is that of the most reactive site that was found, however scarce, so a face with few such sites can seem as reactive as one with many. Steps, grain boundaries, dirt, later reactions, the precursor's decomposition in the gas and the growth of nuclei are left out, so a ratio of first steps' rates isn't a film's selectivity. This method's transition states missed our check against measurements: r²SCAN+rVV10 put 18 of 19, mostly of small molecules on silicon and metals, lower against the gas than experiments do, and was off by 0.38 eV on average (76% of their mean size, or 3.7 decades in a rate at 250 °C), and rev-vdW-DF2 by 0.30 eV (59%). A second check judged r²SCAN+rVV10's mean errors by pass marks that we fixed beforehand. Its measurements are mostly of small molecules, and its desorptions mostly of weakly bound ones, near 200 K. The 55 free-energy barriers to desorption from metals were 22% off, mostly too high, which passes, but is no better than guessing one value for all (rev-vdW-DF2 was 30% off, mostly too low, and misses). Without Au and Ag r²SCAN+rVV10's error is 32%, which would miss. The 31 on bare oxides and graphite were 18% off, which passes (rev-vdW-DF2 was 29% off, and misses). The 20 prefactors of desorption were 1.5 decades off, mostly too high, which only just passes, but is no better than guessing one value for all. The 16 free-energy barriers to a first reaction on metals were 26% off, mostly too low, which misses (rev-vdW-DF2 was 26% off, mostly too low, and misses). The 14 free-energy barriers to a layer's decomposition on metals were 51% off, mostly too high, which misses, and is no better than guessing one value for all (rev-vdW-DF2 was 50% off, and misses). The worst was four times too high, in a perfect layer that left its fragments no free site, and 3 more layers gave no value. The 10 chances that a precursor reacts at a collision were 4.2 decades off, too high in 8, which misses, and is no better than guessing one value for all (rev-vdW-DF2 was 4.0 decades off, too high in 8, and misses). About half of those references are our estimates from the dose that saturates a face, whereas the calculation is for its best site. The 12 chances that H₂ or CH₄ reacts at a collision with a metal were 1.6 decades off, too high in 12, which passes (rev-vdW-DF2 was 1.0 decades off, too high in 10, and passes). The 43 full layers' densities were 27% off, which misses. On metals the outcome was right for 42 of 43 molecules that react on heating, and 18 of 27 that leave whole, which misses. Another 5 of its slowest cases hadn't ended. No rate was checked for a precursor of Mo, Ru or Hf, on a native oxide, or for any precursor on a layer. The SiOCH slab may not be in its lowest form. ", "definitions": "Energies are electronic ones, in eV, with no zero-point term. A binding energy, a top and a reaction energy count from the surface and the molecule apart, and are negative where they lie lower. A reaction's top is its highest saddle, or what stands in for one, and its products may lie higher still. Its barrier is that top above the whole molecule's bound state, as it's given. No barrier was searched between that state and the gas or a path's start, so the desorption barrier is taken as the binding's size. A reaction's values are those of the site where its path was followed, and its product may lie lower at another. A table of the fastest reaction's rates takes each method's own fastest at each temperature. But on a layer each reaction's way in from the gas was followed too, and gives the top where it's the harder step. A layer's loss counts from the intact layer, with any co-reactant apart. It's that of one of the better-held molecules, so a weaker one may go sooner, and the last ones later. A method that has no value for it is given r²SCAN+rVV10's in the fates. Those and the uptakes are a freshly dosed layer's, before any co-reactant. A star marks what is bound to the surface, and ·H a molecule or ligand that has taken up a hydrogen.", "rates": {"about": "Rates are by transition-state theory, from each named method's energies on r²SCAN+rVV10's structures, with a value for each temperature. The spread is the range of the methods' logarithms. rev-vdW-DF2 and optB88-vdW are close kin, so their agreement shows little. Gases are ideal, with their translation, rigid rotation, symmetry number and spin. Calculated vibrations are r²SCAN+rVV10's harmonic ones, of the whole molecule and of the surface's light atoms that it engages. A small imaginary one counts as real, and any under 50 cm⁻¹ is raised to that. Estimated vibrations come from a rule of ours, which turns a gas's rigid motions into soft vibrations and is fitted to calculated ones, so their prefactors are only typical ones. On 919 calculated states, most of them outside that fit, it misses the free energy's thermal part by 12% on average (about 13-fold in a rate at 280 °C), and by far more with bulky ligands, so it's shifted to match a like calculated state where there is one. For a bulky precursor that is bonded or reacting on an insulator's layer, that shift instead comes from fits of ours to how tightly its structure is held, made on about 4,000 calculated states. With each face left out in turn, they miss those states' thermal part by 5% on average (about threefold in a rate at 250 °C). They're less sure in the most crowded states, and at a top that is no saddle. Every site is taken to cover 0.2 nm², to match the calculated one, to ignore its neighbours and to trap each molecule that strikes it while it's empty. Desorption follows from that by detailed balance. “At once” marks a constant over kT/h, about 10¹³ s⁻¹, where this theory fails and no spread is given. A reaction's rate is how fast an unreacted site is converted for good, if that were its only reaction. A product can fall back until its by-product leaves, or until a further step uses it up, which is assumed to take a second. Only the time that a site spends unreacted is counted, unless a reaction's note says otherwise, so a rate can exceed that step's. A layer's group that leaves as a molecule counts as lost only once it's in the gas. An H atom that splits off an arriving molecule on a metal is assumed not to return. The rate includes the wait for a molecule, so it can't exceed the collisions, and methods that all reach that limit may still differ on the barrier. Tunnelling, other conformers and a weakly bound molecule's free gliding are left out, so the spread isn't the whole error. These are single steps on an ideal face, and not rates of growth.", "celsius": [150, 250, 350], "pressures_Pa": {"precursor": 10, "inhibitor": 100}}, "surfaces": {"Cu(111)": {"is": "bare Cu(111)", "work_function_eV": {"r²SCAN+rVV10": 4.93}}, "SiOCH": {"is": "methylated amorphous SiO₂ (a model of SiOCH), with 2.8 Si–CH₃ and 1.4 OH per nm²", "note": "This is one patch of 1.5 nm² of one glass, whose sites differ from each other and from other patches'. It has strained small rings, and hollows about 5 Å deep. Its methyls are all on top, where a real low-k film also has them inside, and often pores.", "slab's_band_edges_from_the_vacuum_eV": {"r²SCAN+rVV10": {"highest_filled": -7.73, "lowest_empty": -1.43}, "HSE06-D3(BJ)": {"highest_filled": -8.57, "lowest_empty": -1.24}}}}, "precursor_on_the_clean_surfaces": {"Cu(111)": {"cell": "0.88 nm², 64 atoms before the gas, 4×4 k-points and 540 eV", "doubts": ["Some of these results are doubtful; see the notes after them."], "whole_molecule": {"held_by": "3 bonds between its C and the face's Cu and 3 bonds between its Ru and the face's Cu", "shortest_distances_Å": {"its C to the face's Cu": 1.97, "its Ru to the face's Cu": 2.8}, "its_most_stretched_bond": "Ru–C, by 7%", "bader_charge_of_the_bound_molecule_e": -0.49, "binding_energy_eV": {"r²SCAN+rVV10": -0.74, "rev-vdW-DF2": -0.19, "optB88-vdW": -0.2, "spread": "0.55 eV (74%)"}, "vibrations": "calculated", "desorption": {"log10_prefactor_per_second_at_250_C": 18.4, "log10_rate_constant_per_second": {"r²SCAN+rVV10": [10.4, 11.9, 12.9], "rev-vdW-DF2": ["at once", "at once", "at once"], "optB88-vdW": ["at once", "at once", "at once"]}}}, "fastest_reaction_by_r²SCAN+rVV10_at_250_C": {"equation": "Ru(tmm)(CO)₃ → Ru(tmm)(CO)₂* + CO*", "doubts": ["Its top is the highest structure on the lowest way through all that DFT's search calculated, and may be no true saddle.", "Some of these results are doubtful; see the notes after them."], "sort": "scission of its Ru–CO bond", "lengths_at_its_top_Å": {"Ru–C, parting": 2.1}, "bader_charge_of_the_gas's_atoms_at_its_end_e": -0.65, "barrier_eV": {"r²SCAN+rVV10": 0.12, "rev-vdW-DF2": 0.14, "optB88-vdW": 0.16, "spread": "0.04 eV (33%)"}, "top_eV": {"r²SCAN+rVV10": -0.62, "rev-vdW-DF2": -0.05, "optB88-vdW": -0.04, "spread": "0.58 eV (94%)"}, "reaction_energy_eV": {"r²SCAN+rVV10": -1.67, "rev-vdW-DF2": -1.08, "optB88-vdW": -1.12, "spread": "0.59 eV (35%)"}, "vibrations": "calculated", "log10_prefactor_per_second_at_250_C": 13.4, "notes_on_the_results": {"doubts": ["An approximate top stands in for its transition state, so its rate is rough. By r²SCAN+rVV10 at 250 °C its product mostly falls back, so its rate rests on the assumed further step, and would be higher if that is quicker, as when its parts move apart on the metal or one of them desorbs."]}}, "other_reactions": [{"equation": "Ru(tmm)(CO)₃ → Ru(CO)₃* + tmm*", "doubts": ["Some of these results are doubtful; see the notes after them."], "r²SCAN+rVV10": {"reaction_energy_eV": -1.66}, "notes_on_the_results": {"doubts": ["At 250 °C its product mostly falls back.", "One of its bonds parts where no saddle was located, so its saddle is that of another stage.", "Its saddle is very loose, or another motion's.", "On its path the molecule comes near its periodic image, so the values include that contact."]}}, {"equation": "Ru(tmm)(CO)₃ → C₇H₅O₃Ru* + H*, by C–H scission", "r²SCAN+rVV10": {"top_eV": -0.05, "reaction_energy_eV": -0.54}}], "notes_on_the_results": {"doubts": ["The lowest pose, at -1.38 eV in r²SCAN+rVV10, has one of the molecule's own bonds open. It isn't taken as the bound molecule, as a reaction's path opens such a bond on its way. That can be easy, and a molecule that settles in that pose is held more firmly, and may face higher barriers, than is given."]}}, "SiOCH": {"cell": "1.45 nm², 109 atoms before the gas, 1×1 k-points and 540 eV", "whole_molecule": {"held_by": "1 hydrogen bond between its O and the face's H", "shortest_distances_Å": {"its O to the face's H": 2.1}, "bader_charge_of_the_bound_molecule_e": 0.0, "binding_energy_eV": {"r²SCAN+rVV10": -0.62, "rev-vdW-DF2": -0.55, "optB88-vdW": -0.78, "HSE06-D3(BJ)": -0.7, "ωB97M-V": -0.64, "spread": "0.23 eV (37%)"}, "vibrations": "calculated", "desorption": {"log10_prefactor_per_second_at_250_C": 17.4, "log10_rate_constant_per_second": {"r²SCAN+rVV10": [11.4, 12.6, "at once"], "rev-vdW-DF2": [12.3, "at once", "at once"], "optB88-vdW": [9.5, 11.0, 12.0], "HSE06-D3(BJ)": [10.5, 11.8, 12.7], "ωB97M-V": [11.2, 12.4, "at once"], "spread": [2.8, null, null]}}}, "fastest_reaction_by_r²SCAN+rVV10_at_250_C": {"equation": "O–H* + Ru(tmm)(CO)₃ → O–Ru(CO)₃(tmm·H)*", "doubts": ["Some of these results are doubtful; see the notes after them."], "sort": "addition of the face's O–H to its tmm ligand and its Ru", "lengths_at_its_top_Å": {"O–H, parting": 0.99, "H–C, forming": 1.87, "Ru–O, forming": 2.7}, "bader_charge_of_the_gas's_atoms_at_its_end_e": 0.73, "barrier_eV": {"r²SCAN+rVV10": 1.07, "rev-vdW-DF2": 1.01, "optB88-vdW": 1.0, "HSE06-D3(BJ)": 1.14, "ωB97M-V": 1.27, "spread": "0.27 eV (25%)"}, "top_eV": {"r²SCAN+rVV10": 0.46, "rev-vdW-DF2": 0.47, "optB88-vdW": 0.22, "HSE06-D3(BJ)": 0.44, "ωB97M-V": 0.63, "spread": "0.41 eV (89%)"}, "reaction_energy_eV": {"r²SCAN+rVV10": -0.94, "rev-vdW-DF2": -0.77, "optB88-vdW": -1.09, "HSE06-D3(BJ)": -0.95, "ωB97M-V": -1.05, "spread": "0.32 eV (34%)"}, "vibrations": "calculated", "log10_prefactor_per_second_at_250_C": 13.0, "notes_on_the_results": {"doubts": ["By r²SCAN+rVV10 at 250 °C its product mostly falls back, so its rate rests on the assumed further step, and would be higher if that is quicker.", "Its saddle is very loose, or another motion's.", "Its reaction energy is that of a lower form of the product, to which no way was calculated."]}}, "other_reactions": [{"equation": "Ru(tmm)(CO)₃ → Ru(tmm)(CO)₂* + CO", "r²SCAN+rVV10": {"reaction_energy_with_the_by_product_in_the_gas_eV": 1.17}}]}}, "inhibitor_on_the_clean_surfaces": {"Cu(111)": {"cell": "0.88 nm², 64 atoms before the gas, 4×4 k-points and 510 eV", "whole_molecule": {"held_by": "no bond or hydrogen bond, going by distances", "shortest_distances_Å": {"its H to the face's Cu": 2.23}, "bader_charge_of_the_bound_molecule_e": 0.02, "binding_energy_eV": {"r²SCAN+rVV10": -0.89, "rev-vdW-DF2": -0.68, "optB88-vdW": -0.87, "spread": "0.21 eV (24%)"}, "vibrations": "calculated", "desorption": {"log10_prefactor_per_second_at_250_C": 17.4, "log10_rate_constant_per_second": {"r²SCAN+rVV10": [7.3, 9.3, 10.5], "rev-vdW-DF2": [9.8, 11.3, 12.2], "optB88-vdW": [7.6, 9.5, 10.7], "spread": [2.5, 2.0, 1.7]}}}, "fastest_reaction_by_r²SCAN+rVV10_at_250_C": {"equation": "SiMe₂(tBu)(NMe₂) → C₈H₂₀NSi* + H*, by C–H scission", "doubts": ["Some of these results are doubtful; see the notes after them."], "sort": "scission of one of its C–H bonds", "lengths_at_its_top_Å": {"C–H, parting": 2.12}, "barrier_eV": {"r²SCAN+rVV10": 0.91, "rev-vdW-DF2": 0.92, "optB88-vdW": 0.99, "spread": "0.08 eV (9%)"}, "top_eV": {"r²SCAN+rVV10": 0.02, "rev-vdW-DF2": 0.24, "optB88-vdW": 0.12, "spread": "0.22 eV"}, "reaction_energy_eV": {"r²SCAN+rVV10": -0.38, "rev-vdW-DF2": -0.09, "optB88-vdW": -0.2, "spread": "0.29 eV (76%)"}, "vibrations": "calculated", "log10_prefactor_per_second_at_250_C": 11.7, "notes_on_the_results": {"doubts": ["By r²SCAN+rVV10 at 250 °C its H could return within a second, so its rate holds only if that H is carried off.", "Its reaction energy is that of a lower form of the product, to which no way was calculated."]}}, "log10_rate_of_the_fastest_reaction_per_site_per_second": {"r²SCAN+rVV10": [0.1, -0.1, -0.1], "rev-vdW-DF2": [-2.5, -2.2, -1.9], "optB88-vdW": [-1.1, -1.0, -1.0], "spread": [2.6, 2.1, 1.8]}, "other_reactions": [{"equation": "SiMe₂(tBu)(NMe₂) → SiMe₂(tBu)* + NMe₂*", "r²SCAN+rVV10": {"reaction_energy_eV": -0.52}}]}, "SiOCH": {"cell": "1.45 nm², 109 atoms before the gas, 1×1 k-points and 540 eV", "whole_molecule": {"held_by": "1 hydrogen bond between its N and the face's H", "shortest_distances_Å": {"its N to the face's H": 1.64}, "bader_charge_of_the_bound_molecule_e": 0.08, "binding_energy_eV": {"r²SCAN+rVV10": -0.86, "rev-vdW-DF2": -0.81, "optB88-vdW": -1.06, "HSE06-D3(BJ)": -0.92, "ωB97M-V": -0.85, "spread": "0.25 eV (29%)"}, "vibrations": "calculated", "desorption": {"log10_prefactor_per_second_at_250_C": 19.1, "log10_rate_constant_per_second": {"r²SCAN+rVV10": [10.1, 11.8, 13.0], "rev-vdW-DF2": [10.6, 12.2, "at once"], "optB88-vdW": [7.7, 9.9, 11.3], "HSE06-D3(BJ)": [9.4, 11.2, 12.5], "ωB97M-V": [10.2, 11.9, 13.0], "spread": [2.9, 2.3, null]}}}, "fastest_reaction_by_r²SCAN+rVV10_at_250_C": {"equation": "O–H* + SiMe₂(tBu)(NMe₂) → O–SiMe₂(tBu)* + HNMe₂", "sort": "exchange of its NMe₂ with the face's O–H", "lengths_at_its_top_Å": {"O–H, parting": 1.77, "H–N, forming": 1.03, "Si–O, forming": 2.34}, "barrier_eV": {"r²SCAN+rVV10": 0.58, "rev-vdW-DF2": 0.59, "optB88-vdW": 0.54, "HSE06-D3(BJ)": 0.65, "ωB97M-V": 0.5, "spread": "0.15 eV (26%)"}, "top_eV": {"rev-vdW-DF2": -0.23, "optB88-vdW": -0.52, "HSE06-D3(BJ)": -0.26, "ωB97M-V": -0.35}, "reaction_energy_with_the_by_product_in_the_gas_eV": {"r²SCAN+rVV10": -1.05, "rev-vdW-DF2": -0.96, "optB88-vdW": -1.14, "HSE06-D3(BJ)": -1.13, "ωB97M-V": -1.08, "spread": "0.18 eV (17%)"}, "desorption_barrier_of_the_by_product_eV": {"r²SCAN+rVV10": 0.4, "rev-vdW-DF2": 0.38, "optB88-vdW": 0.55, "HSE06-D3(BJ)": 0.45, "ωB97M-V": 0.44, "spread": "0.17 eV (43%)"}, "vibrations": "calculated", "log10_prefactor_per_second_at_250_C": 11.5}, "log10_rate_of_the_fastest_reaction_per_site_per_second": {"r²SCAN+rVV10": [-1.1, -1.4, -1.6], "rev-vdW-DF2": [-1.7, -1.9, -2.0], "optB88-vdW": [1.8, 0.9, 0.4], "HSE06-D3(BJ)": [-1.3, -1.5, -1.7], "ωB97M-V": [-0.2, -0.7, -1.0], "spread": [3.5, 2.8, 2.4]}}}, "inhibitor_layers": {"Cu(111)": {"form": "a layer of SiC₈H₂₀N from SiMe₂(tBu)(NMe₂), held by C–Cu bonds (SiMe₂(tBu)(NMe₂) → SiC₈H₂₀N* + ½ H₂)", "molecules_in_the_cell": 4, "molecules_per_nm2": 2.7, "height_Å": 8.0, "bonds_to_the_face": {"C–Cu": {"for_each_molecule": 1.0, "mean_Å": 2.12}}, "share_of_the_face_hidden_from_above": 0.99, "widest_opening_from_above_Å": 0.3, "widest_opening_with_one_missing_Å": 4.9, "energy_of_adding_the_first_eV": {"r²SCAN+rVV10": -0.02, "rev-vdW-DF2": 0.16, "optB88-vdW": 0.01, "spread": "0.18 eV"}, "notes_on_the_results": {"doubts": ["By r²SCAN+rVV10 this form wouldn't be taken up in 100 s at 100 Pa and then stay for a second, between 100 and 300 °C, so the layer may not form.", "At 200 °C, with the inhibitor at 100 Pa and what it gives off at 0.1 Pa, this layer's free energy is about 1.9 eV a cell above that of the clean face, by r²SCAN+rVV10 and a lone molecule's thermal terms. So it would fill only with more of the inhibitor, or less of that gas."]}}, "SiOCH": {"form": "a layer of SiC₆H₁₅ from SiMe₂(tBu)(NMe₂), held by Si–O bonds, in place of some of the face's H (SiMe₂(tBu)(NMe₂) + H* → SiC₆H₁₅* + C₂H₇N)", "doubts": ["Some of these results are doubtful; see the notes after them."], "molecules_in_the_cell": 1, "molecules_per_nm2": 0.7, "height_Å": 4.2, "bonds_to_the_face": {"Si–O": {"for_each_molecule": 1.0, "mean_Å": 1.65}}, "share_of_the_face_hidden_from_above": 0.3, "widest_opening_from_above_Å": 9.1, "face's_protons_left_in_the_cell": {"O–H": 1}, "energy_of_adding_the_first_eV": {"r²SCAN+rVV10": -1.1, "rev-vdW-DF2": -1.02, "optB88-vdW": -1.21, "HSE06-D3(BJ)": -1.2, "ωB97M-V": -1.14, "spread": "0.19 eV (17%)"}, "notes_on_the_results": {"doubts": ["The layer that we call full hides 30% of the face, not counting the face's own groups, and has an opening 9.1 Å wide. One more molecule can be added, and only our criterion on its energy stops the layer there."]}}}, "precursor_on_a_full_layer": {"Cu(111)": "It wasn't calculated, since this layer isn't shown to stay at any of these temperatures, by any of the methods.", "SiOCH": {"cell": "1.45 nm², with 130 atoms in the slab and its layer, 1×1 k-points and a cutoff of 540 eV", "not_searched": ["No attack on the inhibitor was searched, since none of the usual sorts suits it and this precursor."], "whole_molecule": {"held_by": "no bond or hydrogen bond, going by distances", "shortest_distances_Å": {"its O to the face's H": 2.6}, "height_of_its_Ru_above_the_undisturbed_layer's_highest_heavy_atom_Å": -0.8, "bader_charge_of_the_bound_molecule_e": 0.0, "binding_energy_eV": {"r²SCAN+rVV10": -0.58, "rev-vdW-DF2": -0.52, "optB88-vdW": -0.77, "HSE06-D3(BJ)": -0.64, "ωB97M-V": -0.63, "spread": "0.25 eV (43%)"}, "vibrations": "estimated", "desorption": {"log10_rate_constant_per_second": {"r²SCAN+rVV10": [12.0, "at once", "at once"], "rev-vdW-DF2": [12.7, "at once", "at once"], "optB88-vdW": [9.7, 11.2, 12.2], "HSE06-D3(BJ)": [11.3, 12.5, "at once"], "ωB97M-V": [11.4, 12.6, "at once"], "spread": [3.0, null, null]}}}, "fastest_reaction_by_r²SCAN+rVV10_at_250_C": {"equation": "O–H* + Ru(tmm)(CO)₃ → O–Ru(CO)₃(tmm·H)*", "doubts": ["Some of these results are doubtful; see the notes after them."], "sort": "addition of the face's O–H to its tmm ligand and its Ru", "lengths_at_its_top_Å": {"O–H, parting": 1.13, "H–C, forming": 1.51, "Ru–O, forming": 2.21}, "barrier_eV": {"r²SCAN+rVV10": 1.78, "rev-vdW-DF2": 1.83, "optB88-vdW": 1.75, "HSE06-D3(BJ)": 1.89, "ωB97M-V": 1.95, "spread": "0.20 eV (11%)"}, "top_eV": {"r²SCAN+rVV10": 1.21, "rev-vdW-DF2": 1.31, "optB88-vdW": 0.98, "HSE06-D3(BJ)": 1.25, "ωB97M-V": 1.33, "spread": "0.35 eV (29%)"}, "reaction_energy_eV": {"rev-vdW-DF2": 0.44, "optB88-vdW": 0.06, "HSE06-D3(BJ)": 0.3, "ωB97M-V": 0.13}, "vibrations": "estimated", "log10_prefactor_per_second_at_250_C": 12.5, "notes_on_the_results": {"doubts": ["By r²SCAN+rVV10 at 250 °C its product mostly falls back, so its rate rests on the assumed further step, and would be higher if that is quicker."]}}, "log10_rate_of_the_fastest_reaction_per_site_per_second": {"rev-vdW-DF2": [-19.9, -18.7, -17.4], "optB88-vdW": [-15.4, -15.1, -13.2], "HSE06-D3(BJ)": [-18.3, -17.4, -15.7], "ωB97M-V": [-16.9, -15.8, -13.6]}}}, "precursor_on_a_layer_with_one_molecule_missing": {"Cu(111)": "It wasn't calculated, since this layer isn't shown to stay at any of these temperatures, by any of the methods.", "SiOCH": "The cell holds one molecule, so this is the clean surface."}, "comparison": {"about": "These are calculated steps on ideal slabs, and no forecast of whether or where a film grows, even where the methods agree. A rule that we built on such steps called 22 of 50 published cases of selective deposition rightly (44%), where always saying “no selectivity” gets 25. What follows comes from the same states as the rates above. The precursor's uptake is how often an empty site gains it for at least a second. Where the bound molecule stays that long, every collision is assumed to count, less any that a calculated saddle before that state turns back. Otherwise it's the collisions times the chance of its likeliest reaction that leaves its central atom there. It has a range where a product can fall back or carry that atom off, or where the whole molecule, if it ignored its neighbours, would fill most sites but leaves within a second, as the further step that uses that state up takes a second or no time. Where r²SCAN+rVV10 has a by-product leave within that second, its calculated exit is the further step, and gives no range. By our own criterion the inhibitor stays where a lone molecule takes the layer's form within 100 s at 100 Pa, and then can't return to the gas within a second. A form that loses an H to a metal, or an acidic one to a bare metallic nitride's N or a metal's adsorbed O (whose hop to the metal is assumed), stays instead unless it's over 0.2 eV uphill in free energy, with that H adsorbed or gone as H₂ at 0.1 Pa, and always where we lack the H's energy. The layer is then taken to be complete, unless heat removes one of its molecules, or takes one over the top of a scission on a metal (other than a β hydrogen's), within a second, which may only thin it, and the precursor then has no rate. Nor has it where a form that wouldn't last crosses such a top, or loses one of two fragments other than H, sooner than it returns to the gas. Otherwise, where no form stays the surface is taken to be clean, though a few molecules may still break there, and where only another form does, whose layer wasn't calculated, the precursor has no rate. A layer is full by our own cut-off on what a further molecule gains, and a missing molecule's site is as it was before the inhibitor came. Further bonds, cross-links and reactions of a molecule's leftover ligands are left out, and only a few sorts of loss were searched. A form that has given off a by-product is assumed not to return, though on a hydroxylated oxide it might, by taking a neighbouring OH's proton.", "the_inhibitor's_fate": {"Cu(111)": {"r²SCAN+rVV10": ["doesn't stay", "doesn't stay", "doesn't stay"], "rev-vdW-DF2": ["doesn't stay", "doesn't stay", "doesn't stay"], "optB88-vdW": ["doesn't stay", "doesn't stay", "doesn't stay"]}, "SiOCH": {"note": "These leave out its decomposition, which has no calculated rate.", "r²SCAN+rVV10": ["stays", "stays", "stays"], "rev-vdW-DF2": ["stays", "stays", "stays"], "optB88-vdW": ["stays", "stays", "stays"], "HSE06-D3(BJ)": ["stays", "stays", "stays"], "ωB97M-V": ["stays", "stays", "stays"]}}, "log10_of_the_precursor's_uptake_on_Cu(111)_over_that_on_SiOCH": {"without the inhibitor": {"r²SCAN+rVV10": [10.9, "8.8 to 10.2", "5.8 to 11.0"], "rev-vdW-DF2": [6.0, "2.7 to 7.3", "0.8 to 8.3"], "optB88-vdW": ["3.1 to 5.0", "0.7 to 5.3", "-1.4 to 6.6"], "spread": [7.8, 8.1, 7.2]}}, "at_250_C": {"the inhibitor": "By r²SCAN+rVV10, on Cu(111) the inhibitor doesn't stay, and on SiOCH it stays. On SiOCH one more molecule would still lower the free energy, by about 0.4 eV, so a real layer may be denser, and may block better. On SiOCH the layer that we call full hides only 30% of the face, not counting any groups of the face's own. On SiOCH no rate is given for the layer's loss by heat or H₂.", "without the inhibitor": "By r²SCAN+rVV10, on Cu(111) the precursor is taken up by reacting (Ru(tmm)(CO)₃ → Ru(tmm)(CO)₂* + CO*), at very roughly 10^3 s⁻¹, or at about 10^4 s⁻¹ if the product of another path (Ru(tmm)(CO)₃ → Ru(CO)₃* + tmm*), which can fall back, is used up at once. On Cu(111) the top is approximate, so the rate is rough. On SiOCH the precursor is taken up by reacting (O–H* + Ru(tmm)(CO)₃ → O–Ru(CO)₃(tmm·H)*), at about 10^-6 s⁻¹. On SiOCH that reaction may have an easier way than the one that is given, so the rate may be too low. Its calculated uptake is at least tenfold faster on Cu(111) by r²SCAN+rVV10 and rev-vdW-DF2, but left undecided between the two by optB88-vdW."}}}